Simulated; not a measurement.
{"formula": "MgHg2CdS4", "space_group": "I-42m", "property": "Pockels effect", "method": {"name": "r²SCAN perturbation theory for χ⁽²⁾, the Raman tensors and the Born charges, and r²SCAN+rVV10 finite displacements for the vibrations at Γ, in a clamped cell at 0 K and at low optical frequency", "program": "The DFT code, with our own scripts for combining those by Veithen, Gonze and Ghosez's formula", "known_error": "In our tests on three crystals whose gaps in r²SCAN are under 1.5 eV, CdSe's r was 0.9 times the measured one, GaAs's 1.4 times, and CuCl's had the wrong sign."}, "notes": ["r is in Voigt's notation, with x, y and z along a, b and c. Symmetry gives the entries that aren't listed, and all change sign in the inverted crystal.", "Each largest value is over all polarisations of the light and directions of the field. The field's sense, which isn't given, is the one that makes r positive, and its parts' signs follow that.", "A field E changes the refractive index n by −n³rE/2.", "The tests that give the known error had no compound of Hg.", "The values leave out spin–orbit coupling.", "The remaining notes are on the crystal's structure and ground state.", "Without spin–orbit coupling, a narrow gap in r²SCAN+rVV10 of a compound of Sb, Te, Hg or Tl can be too wide as well as too narrow."], "structure": {"cell": {"a": 5.839, "c": 11.551}, "sites": [["Mg", "2a", 0, 0, 0], ["Hg", "4d", 0, 0.5, 0.25], ["Cd", "2b", 0, 0, 0.5], ["S", "8i", 0.2431, 0.2431, 0.12]], "relaxed_in": "r²SCAN+rVV10", "starting_structure": "a calculated one from the Alexandria database"}, "values": {"largest_r_pm_per_V": 9.73, "largest_n3r_pm_per_V": 150, "largest_n3r_over_the_permittivity_along_the_field_pm_per_V": 10.9, "of_the_largest_r": {"light_polarised": "at θ = 48° from z and φ = 45° from x", "field": "at θ = 72° from z and φ = 45° from x", "electrons_part_pm_per_V": 3.13, "ions_part_pm_per_V": 6.59, "clamped_permittivity_along_the_field": 14.0, "vibrations_that_give_most": [{"frequency_cm-1": 35, "part_pm_per_V": 4.17, "kinetic_energy": "45% on Cd, 33% on Hg and 16% on S"}, {"frequency_cm-1": 162, "part_pm_per_V": 1.1, "kinetic_energy": "39% on S, 29% on Cd, 21% on Mg and 12% on Hg"}, {"frequency_cm-1": 55, "part_pm_per_V": 0.8, "kinetic_energy": "87% on Hg"}]}, "of_the_largest_n3r_over_the_permittivity": {"light_polarised": "at θ = 51° from z and φ = 45° from x", "field": "at θ = 57° from z and φ = 45° from x", "refractive_index": 2.493, "r_pm_per_V": 9.43, "electrons_part_pm_per_V": 3.21, "ions_part_pm_per_V": 6.22, "clamped_permittivity_along_the_field": 13.4, "vibrations_that_give_most": [{"frequency_cm-1": 35, "part_pm_per_V": 3.6, "kinetic_energy": "45% on Cd, 33% on Hg and 16% on S"}, {"frequency_cm-1": 162, "part_pm_per_V": 0.95, "kinetic_energy": "39% on S, 29% on Cd, 21% on Mg and 12% on Hg"}]}, "r_pm_per_V": {"r41": -9.29, "r63": -5.5}, "electrons_parts_pm_per_V": {"r41": -2.82, "r63": -2.72}, "ions_parts_pm_per_V": {"r41": -6.47, "r63": -2.79}, "refractive_indices_for_light_polarised": {"across c": 2.513, "along c": 2.464}}, "ground_state": {"method": "r²SCAN+rVV10", "program": "dft", "energy_above_hull_meV_per_atom": 42, "magnetic_order": "none"}, "notes_on_the_results": {"notes": ["The electrons' response keeps r²SCAN's own gap, which is about 1.2 eV on its k-mesh, though a mesh can miss the band edges. The cell is clamped, as above its acoustic resonances, so the part that a piezoelectric strain adds is left out.", "The product n³r is largest for about the same light and field as r."]}, "run_times": {"this_property": ["r²SCAN DFPT Raman tensors and χ⁽²⁾ with their ground state (8 atoms, 4×4×4 k-mesh, 8×8×8 k-mesh for the density and further k-points of its own for the field's response): 5.8 min on 16 vCPUs (AMD EPYC).", "r²SCAN+rVV10 finite-difference Γ-point phonons with their ground state (8 atoms, 147 k-points): 39 s on 16 vCPUs (AMD EPYC).", "r²SCAN DFPT permittivity and Born charges with their ground state (8 atoms, 147 k-points, further k-points of its own for the field's response): 43 s on 16 vCPUs (AMD EPYC).", "Together these used 1.9 vCPU-hours."]}}